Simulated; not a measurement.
{"formula": "La2Mg3Sn2", "space_group": "C2/m", "property": "relaxed structure and formation energy", "method": {"name": "r²SCAN", "program": "dft", "known_error": "On alloys and other crystals with few anions or none in our tests, it missed measured formation enthalpies by 0.05 eV per atom and volumes by 1.5% on average. Its competing phases and elements may have used any of our builds. Put on one zero, their energies agreed within 0.13 meV per atom in nine of ten, but about one magnetic run in fifty ended in another state."}, "notes": ["A learned potential took the relaxation's first steps, and DFT finished it. No distortion of lower symmetry was looked for, except any that an order of spins or orbitals brings, so the crystal may be unstable against one.", "The values with spin–orbit coupling rest on a further run, with no atom moved. All the others leave it out.", "The hull is built from a list of measured and predicted phases of these elements, in the same method. Most of those were relaxed by a learned potential and then loosely by DFT, which in a few left the potential's cell as it was.", "The states at the Fermi level are averaged over about 0.1 eV.", "A label such as Mg1 counts that element's sites, in the structure's order.", "The formation energy is relative to double hcp La, hcp Mg and grey Sn.", "Our list of phases has no other structure of this formula, so none was compared.", "r²SCAN puts grey tin, the reference for Sn, about 0.1 eV per atom too far below white tin, the metal (against the real difference in Mehl et al., arXiv:2010.07168). So a metal's formation energy can be about 0.1 eV too high for each Sn atom, as our fit to measured intermetallics also finds, with a wide scatter. That changes its energy above the hull only where elemental Sn is a competing phase."], "values": {"formation_energy_eV_per_atom": -0.526, "energy_above_hull_meV_per_atom": 80, "cohesive_energy_eV_per_atom": 3.31, "band_gap_eV": 0.0, "states_at_fermi_level_per_eV_per_atom": 0.65, "unenhanced_sommerfeld_coefficient_mJ_per_K2_per_mol_of_atoms": 1.54, "density_g_per_cm3": 5.06, "volume_Å3_per_atom": 27.56, "magnetic_order": "none", "formation_energy_with_spin_orbit_eV_per_atom": -0.528, "band_gap_with_spin_orbit_eV": 0.0, "states_at_fermi_level_with_spin_orbit_per_eV_per_atom": 0.65, "dimensions_of_bonding": 3, "is_polar": false, "nearest_neighbours_Å": {"Mg–Sn": 2.93, "Mg–Mg": 3.05, "La–Sn": 3.34}, "neighbours": {"La": "4 Sn (2 at 3.34, 1 at 3.42 and 1 at 3.46 Å), 8 Mg at 3.44 to 3.80 Å and 2 La at 4.10 Å", "Mg1": "2 Mg at 3.05 Å, 4 Sn at 3.08 Å and 6 La (4 at 3.67 and 2 at 3.80 Å)", "Mg2": "3 Sn (2 at 2.93 and 1 at 3.01 Å), 2 Mg at 3.05 and 3.06 Å and 5 La (2 at 3.44, 2 at 3.66 and 1 at 3.71 Å)", "Sn": "5 Mg (2 at 2.93, 1 at 3.01 and 2 at 3.08 Å) and 4 La (2 at 3.34, 1 at 3.42 and 1 at 3.46 Å)"}, "shortest_distances_of_other_pairs_Å": {"Sn–Sn": 3.96}, "lowest_mixture_of_other_formulas": [{"formula": "LaMgSn", "space_group": "I4/mmm", "share_of_atoms": 0.857, "formation_energy_eV_per_atom": -0.706, "structure_is_by_analogy": true}, {"formula": "Mg", "share_of_atoms": 0.143}], "energy_above_that_mixture_meV_per_atom": 80}, "structure": {"cell": {"a": 11.558, "b": 4.712, "c": 7.618, "beta": 111.56}, "sites": [["La", "4i", 0.3527, 0, 0.2229], ["Mg", "2a", 0, 0, 0], ["Mg", "4i", 0.1087, 0, 0.4306], ["Sn", "4i", 0.3491, 0, 0.7671]], "relaxed_in": "r²SCAN", "before_relaxation": {"source": "a calculated one from the Alexandria database", "space_group": "C2/m", "cell": {"a": 11.521, "b": 4.744, "c": 7.58, "beta": 111.31}, "sites": [["La", "4i", 0.3526, 0, 0.224], ["Mg", "2a", 0, 0, 0], ["Mg", "4i", 0.1077, 0, 0.4314], ["Sn", "4i", 0.3494, 0, 0.7678]]}}, "notes_on_the_results": {"notes": ["No lower state came from starting with parallel or opposed spins."]}, "run_times": {"relaxation_and_ground_state": ["The learned potential PET-MAD, first guess at the structure, which DFT may not use (7 atoms): 12 s on 4 vCPUs (AMD EPYC).", "r²SCAN single point, 8 runs (7 atoms): from 9 s (200 k-points, light settings) to 41 s (200 k-points, spin-polarised, light settings) on 4 vCPUs (AMD EPYC), summing to 2.6 min.", "r²SCAN single point, 5 runs: from 9 s (7 atoms, 525 k-points) to 33 s (14 atoms, 120 k-points, spin-polarised, light settings) on 16 vCPUs (AMD EPYC), summing to 84 s.", "r²SCAN relaxation (7 atoms, 240 k-points, 5 steps): 13 s on 16 vCPUs (AMD EPYC).", "r²SCAN single point with band energies (7 atoms, 240 k-points, bands at 314 k-points): 14 s on 16 vCPUs (AMD EPYC).", "r²SCAN single point with density of states (7 atoms, 100 k-points, 800-point k-mesh for the density of states): 8 s on 16 vCPUs (AMD EPYC).", "r²SCAN+SOC single point with density of states (7 atoms, 100 k-points, 800-point k-mesh for the density of states): 25 s on 16 vCPUs (AMD EPYC).", "Together these used 50 vCPU-minutes."]}}